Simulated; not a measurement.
{"formula": "CdBr", "space_group": "C2/m", "property": "band gap", "method": {"name": "HSE06, without phonons or spin–orbit coupling, but for the values that name the coupling", "program": "dft", "known_error": "In our tests on 31 oxides and halides of Zn, Cd, Ga, In, Ge, Sn or Sb, HSE06's gap was nearly always narrower than the measured one, by 0.55 eV on average."}, "notes": ["HSE06's band edges were sought on its k-mesh, at points where the ground state's bands lie at or near their edges, and where its own levels pointed to a narrower gap. So a place that symmetry doesn't fix is usually taken from those bands, and is only rough.", "Coordinates of k are in the reciprocal axes of the conventional cell."], "values": {"band_gap_eV": 2.92, "gap_type": "indirect", "valence_top_at": "zone-boundary point k = (0.5, 0.5, 0)", "conduction_bottom_at": "near k = (0.8, 0, −0.05)", "least_direct_gap_eV": 3.05, "least_direct_gap_at": "zone-boundary point k = (1, 0, 0)", "band_gap_with_spin_orbit_eV": 2.91}, "structure": {"cell": {"a": 12.391, "b": 4.026, "c": 5.086, "beta": 112.9}, "sites": [["Cd", "4i", 0.1001, 0, 0.4657], ["Br", "4i", 0.336, 0, 0.8338]], "relaxed_in": "r²SCAN+rVV10", "starting_structure": "a calculated one from the Alexandria database"}, "ground_state": {"method": "r²SCAN+rVV10", "program": "dft", "energy_above_hull_meV_per_atom": 63, "band_gap_eV": 2.51, "magnetic_order": "none"}, "notes_on_the_results": {"notes": ["The gap with spin–orbit coupling is HSE06's, less the 0.01 eV that the coupling takes from the gap in r²SCAN on this structure.", "The remaining notes are on the crystal's structure and ground state.", "The crystal's relaxation began in space group P-1 with 4 atoms in the primitive cell, and ended within 0.03 Å of the higher symmetry of space group C2/m."]}, "run_times": {"this_property": ["HSE06 single point with band energies, 2 runs (4 atoms, 84 k-points): 8 s (bands at 1 k-point) and 11 s (bands at 9 k-points) on 16 vCPUs (Intel Xeon).", "r²SCAN single point, 2 runs (4 atoms): 7 s (84 k-points) and 12 s (330 k-points) on 4 vCPUs (Intel Xeon).", "r²SCAN single point with band energies, 3 runs (4 atoms, 84 k-points): from 7 s (bands at 45 k-points) to 9 s (bands at 112 k-points) on 4 vCPUs (Intel Xeon), summing to 25 s.", "r²SCAN+SOC single point with band energies (4 atoms, 84 k-points, with a search for the band edges over many further k-points): 5 s on 16 vCPUs (Intel Xeon).", "Together these used 9.3 vCPU-minutes.", "Of these, the runs added for a study of the band edges with spin–orbit coupling (methods run: r²SCAN, r²SCAN+SOC) used 4.3 vCPU-minutes.", "A calculation may also rest on runs that weren't added for it."]}}